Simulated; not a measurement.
{"formula": "Zr3Ni4Sb2As2", "space_group": "I-42m", "property": "lattice thermal conductivity", "of": {"temperature_K": 300}, "method": {"name": "the phonons' Boltzmann equation with three-phonon, four-phonon and isotope scattering, and wave-like tunnelling between branches, on forces from r²SCAN", "program": "The DFT code, phono3py 4.13 and FourPhonon 1.3, with our own scripts for the force constants", "known_error": "In our test of r²SCAN near 300 K on 44 crystals that are bonded in three dimensions, it lay typically 13% above single crystals' measured values and 50% above polycrystals', and one in ten was off by a factor of 2."}, "notes": ["The crystal is taken as perfectly ordered, and any mixing of its elements on one kind of site, as in a solid solution, would usually lower the conductivity, and greatly if their masses differ widely.", "The conductivity is a mean over directions, for the perfect lattice as it is at 0 K, whether or not that survives to this temperature.", "The force constants were fitted to the forces in 126 randomly displaced supercells, with Born charges found by perturbation theory with r²SCAN.", "The strongest bonds set the cubic forces' share, which says little of a loosely held atom.", "The carriers' medians are weighted by the heat that each mode carries, and that of the free path needn't be the product of the other two. These medians follow whichever modes still carry the heat, so more scattering can raise them.", "Branches are counted from the lowest at each wavevector.", "The phonons' mesh has 810 wavevectors, and a listed mode's share of the heat is that of all its equivalent wavevectors together. The modes nearest Γ also stand for the longer waves that the mesh misses, so their shares, and those of the lowest frequencies, depend on the mesh.", "Tunnelling between branches is in the conductivity, and is left out of the shares of the heat and of the medians.", "An element's sites are numbered in the order in which the structure lists them.", "Wavevectors q are in the reciprocal axes of the conventional cell.", "The values leave out spin–orbit coupling."], "caution": "The crystal's structure or ground state is in some doubt; see the notes after the results.", "values": {"conductivity_W_per_m_K": 6.9, "conductivity_by_axis_W_per_m_K": {"a": 7.0, "b": 7.0, "c": 6.8}, "isotopically_pure_conductivity_W_per_m_K": 7.1, "conductivity_in_100_nm_grains_W_per_m_K": 4.4, "conductivity_by_axis_within_one_100_nm_grain_W_per_m_K": {"a": 4.5, "b": 4.5, "c": 4.1}, "frequency_below_which_heat_is_carried_in_100_nm_grains_cm-1": {"50%": 77, "90%": 175}, "percent_of_heat_by_the_lowest_three_branches_in_100_nm_grains": 67, "lattice_thermal_diffusivity_mm2_per_s": 3.4, "isochoric_heat_capacity_MJ_per_m3_K": 2.07, "heat_carriers": {"median_free_path_nm": 47, "median_speed_km_per_s": 2.8, "median_lifetime_ps": 14, "percent_of_heat_capacity_that_carries_half_the_heat": 1.1}, "frequency_below_which_heat_is_carried_cm-1": {"50%": 62, "90%": 157}, "percent_of_heat_by_frequency_cm-1": {"0 to 20": 7, "20 to 40": 22, "40 to 60": 20, "60 to 80": 19, "80 to 100": 10, "100 to 120": 3, "120 to 140": 4, "140 to 160": 5, "160 to 180": 5, "over 180": 5}, "percent_of_heat_by_branch": {"1": 22, "2": 28, "3": 28, "4": 1, "5": 1, "6": 1, "7 to 33": 19}, "modes_that_carry_the_most_heat": [{"branch": 3, "at": "q = (1/9, 0, 0)", "equivalent_wavevectors": 4, "frequency_cm-1": 34, "speed_km_per_s": 5.4, "lifetime_ps": 63, "percent_of_heat": 5.0}, {"branch": 3, "at": "q = (1/9, 0, 1/5)", "equivalent_wavevectors": 8, "frequency_cm-1": 45, "speed_km_per_s": 5.1, "lifetime_ps": 30, "percent_of_heat": 3.6}, {"branch": 2, "at": "q = (1/9, 0, 1/5)", "equivalent_wavevectors": 8, "frequency_cm-1": 26, "speed_km_per_s": 3.0, "lifetime_ps": 84, "percent_of_heat": 3.4}, {"branch": 3, "at": "q = (0, 0, 1/5)", "equivalent_wavevectors": 2, "frequency_cm-1": 31, "speed_km_per_s": 5.2, "lifetime_ps": 80, "percent_of_heat": 2.7}, {"branch": 2, "at": "q = (1/9, 0, 0)", "equivalent_wavevectors": 4, "frequency_cm-1": 19, "speed_km_per_s": 3.0, "lifetime_ps": 96, "percent_of_heat": 2.4}, {"branch": 1, "at": "q = (1/9, 0, 0)", "equivalent_wavevectors": 4, "frequency_cm-1": 18, "speed_km_per_s": 2.9, "lifetime_ps": 89, "percent_of_heat": 2.0}, {"branch": 3, "at": "q = (1/9, 1/9, 1/5)", "equivalent_wavevectors": 8, "frequency_cm-1": 55, "speed_km_per_s": 5.0, "lifetime_ps": 18, "percent_of_heat": 1.9}, {"branch": 1, "at": "q = (1/9, 0, 1/5)", "equivalent_wavevectors": 8, "frequency_cm-1": 25, "speed_km_per_s": 2.9, "lifetime_ps": 46, "percent_of_heat": 1.8}], "heat_capacity_weighted_anharmonic_linewidth_percent_of_frequency": 0.68, "cubic_forces_at_classical_thermal_displacements_percent_of_harmonic": 14, "four_phonon_percent_of_heat_carrying_phonons_scattering": 4, "tunnelling_percent_of_conductivity": 3}, "structure": {"cell": {"a": 5.995, "c": 11.486}, "sites": [["Zr", "2a", 0, 0, 0], ["Zr", "4d", 0, 0.5, 0.25], ["Ni", "8i", 0.2433, 0.2433, 0.1225], ["Sb", "4e", 0, 0, 0.2653], ["As", "4c", 0, 0.5, 0]], "relaxed_in": "r²SCAN", "starting_structure": "a calculated one from the Open Quantum Materials Database"}, "ground_state": {"method": "r²SCAN", "program": "dft", "energy_above_hull_meV_per_atom": 70, "magnetic_order": "none"}, "notes_on_the_results": {"notes": ["The conductivity would be 5% higher without four-phonon scattering, and unchanged in the relaxation-time approximation.", "Our own correction for the longest sound waves, which phono3py's mesh samples poorly, gives 12% of the conductivity.", "The grains' walls are taken to scatter every phonon. The conductivity in grains includes 0.18 W/(m K) of tunnelling, which was calculated again with the walls' scattering added to the modes' widths. The values by axis within one grain include tunnelling.", "By the fitted force constants, the lowest optical mode at Γ is 111 cm⁻¹, moving the atoms mostly perpendicular to c, with 46% of its kinetic energy on Sb, 33% on Zr (27% on Zr2) and 18% on As; and the lowest mode of the waves that double the cell, at the zone-boundary point q = (0, 0, 1), is 67 cm⁻¹, moving the atoms mostly perpendicular to c, with 42% of its kinetic energy on Sb, 32% on Zr (27% on Zr2) and 25% on Ni. A mode can be low because its atoms are heavy, so these shares needn't show which atom is held most loosely.", "A separate calculation of its harmonic spectrum, by frozen waves, found no imaginary mode at its own wavevectors.", "The remaining notes are on the crystal's structure and ground state.", "Without spin–orbit coupling, a narrow gap in r²SCAN of a compound of Sb, Te, Hg or Tl can be too wide as well as too narrow."]}, "run_times": {"this_property": ["Drawing of randomly displaced supercells: 1 s on 4 vCPUs (Intel Xeon).", "r²SCAN single point, 104 runs: from 7 s (33 atoms, 18 k-points) to 61 s (55 atoms, 16 k-points) on 16 vCPUs, summing to 38 min.", "r²SCAN single point, 26 runs (33 atoms): from 35 s (9 k-points) to 48 s (12 k-points) on 4 vCPUs (Intel Xeon), summing to 19 min.", "r²SCAN DFPT permittivity and Born charges with their ground state (11 atoms, 147 k-points, further k-points of its own for the field's response): 46 s on 16 vCPUs (Intel Xeon).", "phono3py and FourPhonon, phonon Boltzmann transport with three-phonon scattering and randomly sampled four-phonon processes, after a fit of force constants to given forces (11 atoms, 810 three-phonon q-points): 3.7 min on 16 vCPUs (AMD EPYC).", "Together these used 13 vCPU-hours."]}}